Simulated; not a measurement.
{"formula": "MoSe2", "space_group": "P6_3/mmc", "property": "relaxed structure and ground state", "method": {"name": "BEEF-vdW", "program": "VASP 6.6.1", "in_general": "The crystal is relaxed with density functional theory in VASP, a plane-wave PAW code, using BEEF-vdW, a nonlocal van der Waals functional that was trained on molecules, solids and surfaces, with spin. DFT starts from a learned potential's guess (PET-MAD or PET-OMat) where that lies near the starting structure, and from the starting structure too where the guess goes far. A few collinear magnetic orders are tried wherever a moment survives, and the relaxation keeps the starting symmetry unless such an order lowers it. All this is at 0 K, for perfectly ordered crystals, without zero-point energy, spin–orbit coupling or a Hubbard U. VASP gives the energies, forces and stresses, and our own optimiser moves the atoms and the cell, with the stress corrected for the finite cutoff."}, "structure": {"cell": {"a": 3.334, "c": 14.021}, "sites": [["Mo", "2c", "1/3", "2/3", 0.25], ["Se", "4f", "1/3", "2/3", 0.6305]], "relaxed_in": "BEEF-vdW", "starting_structure": "a calculated one from the Materials Project", "before_relaxation": {"space_group": "P6_3/mmc", "cell": {"a": 3.322, "c": 13.543}, "sites": [["Mo", "2c", "1/3", "2/3", 0.25], ["Se", "4f", "1/3", "2/3", 0.6278]]}}, "values": {"volume_Å3_per_atom": 22.5, "density_g_per_cm3": 6.25, "formation_energy_eV_per_atom": -0.629, "band_gap_eV": 1.18, "least_direct_gap_eV": 1.37, "magnetic_order": "none"}, "measured": ["Measured at an unlisted temperature: a = 3.288 Å and c = 12.900 Å (James and Lavik, Acta Crystallographica 16, 1183, 1963; COD 2310945). The relaxed volume is 11.8% larger. Only the cell is compared, since that entry's coordinates are uncertain."], "notes_on_the_results": {"notes": ["Relaxed MoSe₂: space group P6_3/mmc, 6 atoms in the primitive cell, 22.50 Å³ per atom, 6.25 g/cm³", "Neighbours: Mo has 6 Se at 2.55 Å and 6 Mo at 3.33 Å [MoSe₆ trigonal prism]. Se has 3 Mo at 2.55 Å.", "The strongest bonds, judged by their lengths, form layers, and the shortest contact between those is Se–Se at 4.13 Å.", "Formation energy: −0.629 eV per atom, from bcc Mo (space group Im-3m) and trigonal Se (space group P3_121).", "Magnetism: no moments survive from a start with parallel spins.", "Band gap (BEEF-vdW): 1.18 eV, indirect, from Γ to a point near k = (0.18, 0.18, 0). The least direct gap is 1.37 eV, at K. Here k is in the reciprocal axes of the conventional cell."]}, "run_times": {"this_calculation": ["VASP, BEEF-vdW single point (6 atoms, 72 k-points, spin-polarised, light settings): 33 s on 16 vCPUs (AMD EPYC).", "The learned potential PET-OMat, finite-difference Hessian to precondition DFT's relaxation, 2 runs (6 atoms): 9 to 11 s each on 4 vCPUs (AMD EPYC).", "VASP, BEEF-vdW relaxation, 2 runs (6 atoms): 84 s (72 k-points, 4 steps) and 1.7 min (243 k-points, 3 steps) on 16 vCPUs (AMD EPYC).", "VASP, BEEF-vdW single point with band energies (6 atoms, 98 k-points, bands at 67 k-points): 54 s on 16 vCPUs (AMD EPYC).", "Together these used 74 vCPU-minutes."]}}